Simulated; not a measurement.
{"formula": "Pu2HBr3", "space_group": "C2/m", "property": "magnetic ground state among collinear orders", "method": {"name": "r²SCAN+U (U = 1 eV on Pu)", "program": "dft", "known_error": "Our tests don't give its error for the magnetic order of a compound of Np or Pu, and it can choose the wrong order, or give one to a crystal that really has none."}, "notes": ["The moments are spins alone, and a site's is that within a sphere whose radius is about 0.4 of its atom's shortest bond.", "A label such as Pu1 counts that element's sites, in the structure's order.", "The values with spin–orbit coupling rest on a further run, with no atom moved and the spins started along c. All the others leave it out. A small change in an actinide's spin doesn't show that the coupling matters little.", "The polarisation is averaged over about 0.1 eV.", "The moments on plutonium are the spins alone, without the orbital moment, which opposes the spin and is usually as large or larger. The real moments on plutonium, and their order, may be quite different, and in many such metals they vanish. With five 5f electrons plutonium's real moment is about 1 μB at most, and with six it is zero, so a larger spin here doesn't mean a larger real moment."], "caution": "Some of these results are doubtful; see the notes after them.", "values": {"magnetic_order": "ferromagnetic", "kind_of_order_is_decided_in_this_method": false, "net_moment_μB_per_formula_unit": 12.0, "magnetisation_T": 0.83, "site_moments_μB": {"Pu1": 4.98, "Pu2": 5.03}, "spin_polarisation_at_fermi_level_percent": 100, "whole_band_gap_of_the_insulating_spin_eV": 3.82, "with_spin_orbit": {"sizes_of_spin_moments_μB": {"Pu": 4.81}, "net_spin_moment_μB_per_formula_unit": 11.7}, "without_it_on_the_same_k_points": {"sizes_of_spin_moments_μB": {"Pu": 5.0}, "net_spin_moment_μB_per_formula_unit": 12.0}, "list_of_orders": [{"order": "parallel spins", "energy_meV_per_magnetic_atom": 0}, {"order": "spins opposed in none of the Pu1–Pu2 pairs at 4.06 Å, none of the Pu2–Pu2 pairs at 4.78 Å, all of the Pu1–Pu1 pairs at 5.31 Å and all of the Pu1–Pu2 pairs at 6.21 Å", "energy_meV_per_magnetic_atom": 2.0}, {"order": "spins opposed in none of the Pu1–Pu2 pairs at 4.06 Å, all of the Pu2–Pu2 pairs at 4.78 Å, none of the Pu1–Pu1 pairs at 5.31 Å and none of the Pu1–Pu2 pairs at 6.21 Å", "energy_meV_per_magnetic_atom": 3.0}]}, "structure": {"cell": {"a": 16.382, "b": 4.202, "c": 11.007, "beta": 116.63}, "sites": [["Pu", "4i", 0.0893, 0, 0.4503], ["Pu", "4i", 0.3622, 0, 0.2003], ["H", "4i", 0.0775, 0, 0.6634], ["Br", "4i", 0.1558, 0, 0.0061], ["Br", "4i", 0.2702, 0, 0.3806], ["Br", "4i", 0.4468, 0, 0.7636]], "relaxed_in": "r²SCAN+U (U = 1 eV on Pu)", "starting_structure": "a calculated one from the Alexandria database"}, "ground_state": {"method": "r²SCAN+U", "program": "dft", "energy_above_hull_meV_per_atom": 1}, "notes_on_the_results": {"notes": ["By their coarse meshes of k-points, the list's energies can be several meV off.", "The lowest calculated mixture of competing phases rests on the fitted energy of Pu, with which that metal's compounds can be off by 1 eV for each of its atoms. Alloys and other metal-rich compounds of Pu are left out in r²SCAN+U, and one of them might lower the mixture.", "The magnetic order is undecided, since the lowest states are too close to rank with confidence. One of them has a net moment of 6.0 μB per formula unit, and the values are for another. The pairs that Br bridges at over 140° are Pu–Br–Pu at 6.21 Å (155°).", "This is the lowest state found from 23 collinear starts. The list's distances and energies, per Pu, are from rougher runs with fewer k-points, on the structure relaxed from parallel spins. With the two compared states relaxed and with the full k-points, the best other state (spins opposed in half of the Pu1–Pu2 pairs at 4.06 Å, all of Pu2–Pu2 at 4.78 Å, none of Pu1–Pu1 at 5.31 Å and half of Pu1–Pu2 at 6.21 Å) lies 0.2 meV per Pu higher. The gap depends on the order: in r²SCAN+U and on the same k-points, another state, with a net moment of 6.0 μB per formula unit, has a gap of 0.21 eV. The list leaves out further states, from +4.4 up.", "An order of the f orbitals shifts atoms by up to 0.02 Å, which is averaged out in the structure that is given.", "The electrons with a U may settle in several states, and this is the lowest that a search found in this cell. The orbitals with a U have less symmetry than the starting structure, and the atoms were free to follow.", "It is a half-metal, with its gap in the minority spin.", "The crystal comes out as a metal with its U, which suits insulators: a U favours moments, and an order of charges or orbitals that would open a gap can be missed."]}}